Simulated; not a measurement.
{"formula": "AlP", "space_group": "F-43m", "property": "sound speeds, the Debye temperature, and rough estimates of the thermal conductivity", "method": {"name": "Christoffel's equation for sound, starting from the crystal as relaxed in OFR2", "program": "VASP 6.6.1", "run_in": "OFR2", "by_quantity": ["Debye temperature, longitudinal speed of sound, transverse speed of sound: OFR2, from the elastic constants"], "in_general": "The elastic constants, from strained cells in the ground state's own method, give the speeds and the Debye temperature. Cahill's model gives the conductivity of a glass, and Slack's formula a rough one for the crystal, with no scattering calculated and the anharmonicity guessed from Poisson's ratio. In our test on 51 measured crystals, with r²SCAN's elastic constants, Slack's was typically off by a factor of 2.6, either way. The ground state's own program gives the stresses. Our own scripts fit the elastic constants to them, and apply the published formulas."}, "structure": {"cell": {"a": 5.468}, "sites": [["Al", "4a", 0, 0, 0], ["P", "4c", 0.25, 0.25, 0.25]], "relaxed_in": "OFR2", "starting_structure": "a measured one from the Crystallography Open Database"}, "values": {"longitudinal_sound_speed_of_a_polycrystal_in_km/s": 8.03, "shear_sound_speed_of_a_polycrystal_in_km/s": 4.54, "Debye_mean_of_the_sound_speeds_in_km/s": 5.01, "highest_sound_speed_in_any_direction_in_km/s": 8.53, "lowest_sound_speed_in_any_direction_in_km/s": 3.74, "acoustic_impedance_of_a_polycrystal_in_MRayl": 18.9, "Debye_temperature_from_the_elastic_constants_in_K": 546, "least_lattice_thermal_conductivity_at_300_K_by_Cahill's_model_in_W/(m_K)": 1.04, "lattice_thermal_conductivity_at_300_K_by_Slack's_formula_in_W/(m_K)": 34.7}, "notes_on_the_results": {"notes": ["Sound, from the elastic constants by VASP's OFR2: in a polycrystal 8.03 km/s lengthwise and 4.54 in shear, from a bulk modulus of 87.1 GPa, a shear modulus of 48.6 GPa and a density of 2.35 g/cm³. Its acoustic impedance is 18.9 MRayl.", "The three waves' speeds in km/s are 7.46, 5.18 and 5.18 along a. Over all directions they range from 3.74 to 8.53.", "Debye temperature: 546 K, from a mean speed of 5.01 km/s, which is over the single crystal's directions and weights the slowest waves most.", "Cahill's model gives 1.04 W/(m K) at 300 K for the conductivity that its lattice would have as a glass, which is roughly the least that it could have.", "Slack's formula gives 35 W/(m K) at 300 K, for 2 atoms in the primitive cell and a Grüneisen parameter of 1.57, which is only guessed from Poisson's ratio, 0.26. No scattering of phonons was calculated."]}, "run_times": {"this_calculation": ["The learned potential PET-OMat, finite-difference Hessian to precondition DFT's relaxation, 2 runs (2 atoms): 8 s each on 4 vCPUs (AMD EPYC).", "VASP, OFR2 relaxation in a fixed cell for the elastic constants, 2 runs (2 atoms, 432 k-points, 2 steps): 65 to 73 s each on 4 vCPUs (AMD EPYC).", "Together these used 10 vCPU-minutes."]}}